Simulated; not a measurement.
{"formula": "Y6C2I7", "space_group": "C2/m", "property": "a calculation that gave no result", "of": {"calculation": "the spins' linear response", "settings": {"transition": "Curie", "functional": "r2SCAN"}}, "method": {"name": "the spins' linear response, for the crystal as relaxed in r²SCAN+rVV10", "program": "dft"}, "notes": ["The remaining notes are on the crystal's structure and ground state.", "Without a U, r²SCAN+rVV10 can turn an insulating oxide or halide with moments into a metal.", "r²SCAN+rVV10 can give a metal moments that are too large, or that the real one lacks, and can choose the wrong order."], "caution": "The crystal's structure or ground state is in some doubt; see the notes after the results.", "structure": {"cell": {"a": 21.613, "b": 3.918, "c": 12.439, "beta": 123.46}, "sites": [["Y", "4i", 0.1899, 0, 0.8698], ["Y", "4i", 0.2669, 0, 0.3231], ["Y", "4i", 0.3629, 0, 0.9423], ["C", "4i", 0.2203, 0, 0.1001], ["I", "2a", 0, 0, 0], ["I", "4i", 0.1063, 0, 0.5587], ["I", "4i", 0.3396, 0, 0.667], ["I", "4i", 0.4454, 0, 0.2289]], "relaxed_in": "r²SCAN+rVV10", "starting_structure": "a calculated one from the Materials Project"}, "ground_state": {"method": "r²SCAN+rVV10", "program": "dft", "energy_above_hull_meV_per_atom": 0, "magnetic_order": "ferromagnetic", "kind_of_order_is_decided_in_this_method": false}, "notes_on_the_results": {"notes": ["The calculation in r²SCAN gave no ordering temperature. The response couldn't be completed, as happens where a moment dies on the finer mesh or the state is unstable, so there are no values.", "The remaining notes are on the crystal's structure and ground state.", "The magnetic order is undecided, since the lowest states are too close to rank with confidence."]}, "run_times": {"this_calculation": ["r²SCAN single point (15 atoms, 40 k-points, spin-polarised, light settings): 15 s on 16 vCPUs (AMD EPYC).", "r²SCAN single point with exchange couplings, stopped by an error (15 atoms, 225 k-points, spin-polarised): 2.1 min on 32 vCPUs (AMD EPYC).", "Together these used 72 vCPU-minutes."]}}